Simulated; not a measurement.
{"formula": "Ho2HgO4", "space_group": "C2/m", "property": "electronic permittivity and Born charges", "method": {"name": "HSE06 perturbation theory, with the ions held, on the structure from r²SCAN", "program": "our DFT code", "known_error": "In our tests of HSE06 on 19 crystals without moments, the electronic permittivity was typically 2% from the measured one, and at worst 35% too low, but no tested crystal had 4f in the core."}, "notes": ["The indices and the reflectance, at normal incidence, hold well below the gap and above the vibrations, and the polarisability is by Clausius and Mossotti's relation. A single permittivity is a mean over directions, and the single index and the reflectance follow from the mean electronic permittivity. The principal indices are listed lowest first, and the birefringence is their spread.", "Tensors have x along a and y in the plane of a and b, and a Born tensor is that of the atom at its site's listed position, with a row for each direction of the field. An element's sites are numbered in the structure's order.", "The structure's stability wasn't tested in HSE06.", "The values leave out spin–orbit coupling.", "The remaining notes are on the crystal's structure and ground state.", "Ho is calculated as trivalent, with its 4f electrons held in the core, so their moment and levels are left out. Its PAW file is pslibrary's, regenerated with an added f projector that was set by agreement with VASP.", "The gap in r²SCAN is usually too narrow, but the 4f levels that are left out, above all Pr's and Tb's, can really lie inside a wide gap, and make the real one narrower still.", "The ground state's values with spin–orbit coupling are our DFT code's without it, plus the changes that VASP finds in r²SCAN, since our DFT code can't add it with our PAW files that hold 4f electrons in the core."], "caution": "Some of these results are doubtful; see the notes after them.", "structure": {"cell": {"a": 13.477, "b": 3.58, "c": 10.008, "beta": 122.64}, "sites": [["Ho", "4i", 0.1188, 0, 0.4617], ["Ho", "4i", 0.3401, 0, 0.1993], ["Hg", "4i", 0.3869, 0, 0.8387], ["O", "4i", 0.0825, 0, 0.6526], ["O", "4i", 0.2669, 0, 0.3872], ["O", "4i", 0.298, 0, 0.946], ["O", "4i", 0.4653, 0, 0.7181]], "relaxed_in": "r²SCAN", "starting_structure": "a measured one from the Crystallography Open Database"}, "values": {"electronic_permittivity": 4.16, "refractive_index": 2.04, "principal_refractive_indices": [1.979, 2.019, 2.119], "birefringence": 0.14, "reflectance_below_the_gap": 0.117, "electronic_polarisability_Å3_per_formula_unit": 12.5, "electronic_permittivity_tensor": [[4.35, 0, -0.2], [0, 3.92, 0], [-0.2, 0, 4.22]], "born_charges_e": [{"site": "Ho1", "mean": 3.75, "tensor": [[3.65, 0, -0.27], [0, 3.66, 0], [0.07, 0, 3.95]]}, {"site": "Ho2", "mean": 3.83, "tensor": [[3.88, 0, 0.07], [0, 3.96, 0], [-0.15, 0, 3.64]]}, {"site": "Hg", "mean": 1.69, "tensor": [[2.28, 0, -0.52], [0, 1.02, 0], [-0.55, 0, 1.79]]}, {"site": "O1", "mean": -2.51, "tensor": [[-2.62, 0, 0.05], [0, -2.57, 0], [0.02, 0, -2.36]]}, {"site": "O2", "mean": -2.57, "tensor": [[-2.34, 0, 0.02], [0, -2.77, 0], [-0.03, 0, -2.6]]}, {"site": "O3", "mean": -2.11, "tensor": [[-2.38, 0, 0.47], [0, -1.61, 0], [0.4, 0, -2.33]]}, {"site": "O4", "mean": -2.09, "tensor": [[-2.47, 0, 0.17], [0, -1.69, 0], [0.23, 0, -2.09]]}]}, "ground_state": {"method": "r²SCAN", "program": "our DFT code", "energy_above_hull_meV_per_atom": 0, "magnetic_order_without_4f_moments": "none"}, "notes_on_the_results": {"notes": ["The field's k-mesh was a little too coarse. So HSE06's response is corrected by two thirds of the change that r²SCAN shows from that mesh to a converged one, since HSE06's electronic permittivity changed by about that share in our tests. Uncorrected, the mean electronic permittivity is 4.13."]}, "run_times": {"this_property": ["Our DFT code, HSE06 single point (14 atoms, 20 k-points): 48 s on 16 vCPUs (AMD EPYC).", "Our DFT code, HSE06 DFPT permittivity and Born charges with their ground state (14 atoms, 20 k-points): 7.0 min on 16 vCPUs (AMD EPYC).", "Our DFT code, r²SCAN DFPT permittivity and Born charges with their ground state, 2 runs (14 atoms): 38 s (20 k-points) and 5.0 min (80 k-points, 480-point k-mesh for the field's response in a reduced basis) on 16 vCPUs (AMD EPYC).", "Together these used 3.6 vCPU-hours."]}}